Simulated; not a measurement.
{"formula": "Mg6ZnGa2", "space_group": "C2/m", "property": "optical response and colour of a metal", "method": {"name": "r²SCAN", "program": "dft", "known_error": "In our tests on 21 metals, its reflectance near 633 nm missed the measured one by 4 percentage points in the median, but by 19 to 28 in copper, TiN and AuAl₂, and in an earlier test by 38 in VN."}, "notes": ["The spectrum is that of independent particles, without local fields or spin–orbit coupling. The free electrons' damping isn't calculated, but taken as 0.1 eV. The transitions between bands are smeared by 0.1 eV, and their lifetimes, which would smooth peaks and dips, are left out.", "A reflectance is a flat surface's at normal incidence, and the colour is that of its mirror reflection in daylight. They and ε are means over polarisations. The film is free-standing and has that mean ε, and the sunlight is AM1.5G. The sphere is far smaller than the wavelength, and a value for a range is a mean over photon energy.", "The lowest plasmon is taken as the first energy at which ε₁ rises through zero with an ε₂ under 2, or under 5 if that zero is sharp. The strongest peak of energy loss can lie far higher. Over 8 eV ε₁ often grazes zero, so the plasmon can be many eV wide, and another zero could have counted. Its energy hasn't been tested against measurement."], "values": {"unscreened_plasma_energy_of_free_electrons_eV": 6.94, "least_unscreened_plasma_energy_over_polarisations_eV": 6.45, "polarisation_of_plasmon_and_onset": "in the direction in which the crystal conducts best", "lowest_plasmon_eV": 12.22, "interband_onset_eV": null, "reflectance_percent": {"450 nm": 85, "550 nm": 85, "633 nm": 84, "650 nm": 84}, "permittivity_at_633_nm": {"ε1": -33, "ε2": 21}, "interband_ε2": {"0.5 eV": 128, "0.75 eV": 83, "1 eV": 59, "1.25 eV": 49, "1.5 eV": 38, "2 eV": 19, "3 eV": 5.9, "5 eV": 1.2}, "plasmonic_quality_−ε1/ε2_at_633_nm": 1.6, "colour_CIELAB": {"L*": 94, "a*": 0, "b*": 0, "C*": 0}, "sunlight_absorbed_by_an_opaque_piece_percent": 15, "daylight_through_a_10_nm_film_percent": 15, "width_of_hyperbolic_range_eV": 0.0, "absorption_of_a_small_sphere_in_water_um2_per_um3": {"400 to 700 nm": 5.8, "700 to 1350 nm": 1.7}, "mean_interband_ε2_from_800_to_2500_nm": 67}, "structure": {"cell": {"a": 9.245, "b": 4.395, "c": 8.947, "beta": 104.55}, "sites": [["Mg", "4i", 0.0016, 0, 0.6838], ["Mg", "4i", 0.3326, 0, 0.4443], ["Mg", "4i", 0.3371, 0, 0.0973], ["Zn", "2a", 0, 0, 0], ["Ga", "4i", 0.3289, 0, 0.7695]], "relaxed_in": "r²SCAN", "starting_structure": "a calculated one from the Alexandria database"}, "ground_state": {"method": "r²SCAN", "program": "dft", "energy_above_hull_meV_per_atom": 84, "magnetic_order": "none"}, "notes_on_the_results": {"notes": ["The free electrons' plasma energy is 6.94 eV (7.3 at 18° from a, 7.1 along b and 6.4 at 33° from c). The plasmon is given for light polarised in the direction in which the crystal conducts best. With the transitions between bands, the lowest plasmon lies at 12.22 eV, where that polarisation's ε₁ rises through zero and ε₂, with the free electrons' part, is 0.14.", "For light polarised in the direction in which the crystal conducts best, the ε₂ of the transitions between bands is already over 1 at 0.3 eV, the lowest energy that is looked at, so no onset is given. A clear window, in which it stays under 1 just above the plasmon, is looked for only where the plasmon lies under 5 eV.", "At 633 nm, depending on the polarisation, the reflectance runs from 82 to 86%, a contrast of 4 points.", "The absorption of a small sphere of it in water has no strong, clear peak between 0.5 and 5 eV, but rises to 123 μm² per μm³ by 5 eV. The sphere's plasmon needs ε₁ near −3.5 and a small ε₂."]}, "run_times": {"this_property": ["r²SCAN single point with independent-particle optics (9 atoms, 384 k-points, 192-point k-mesh for the optics, 103 bands, k·p interpolation between the k-points): 45 s on 16 vCPUs (AMD EPYC)."]}}